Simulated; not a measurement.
{"formula": "CoAlCr4S8", "space_group": "F-43m", "property": "phonon spectrum", "method": {"name": "harmonic phonons by finite displacements in r²SCAN", "program": "The DFT code for the forces and phonopy 4.13 for the interpolation, with our own scripts for the force constants and sums", "known_error": "In our tests of r²SCAN on magnetic insulators, mostly with a U, the highest optical frequency at Γ, without any longitudinal shift, was typically 1% from the measured one and at worst 35% (17 crystals), and the entropy, which lacks the spins' part, up to 22% too low (4)."}, "notes": ["The force constants are from frozen waves at 4 distinct wavevectors, on a superlattice that is at least 14 Å across.", "Its magnetic state has less symmetry than its space group, as has any distortion that comes with it, which can split modes, and where it makes two kinds of one named point, the softer is listed.", "The LO–TO splitting is from Born charges and ε∞ found by perturbation theory with PBEsol+U, on the crystal as relaxed in PBEsol+U, with a U of 3.32 eV on Co and 2.8 eV on Cr, so the longitudinal modes and the highest frequency are less sure than the rest.", "The optical frequencies at Γ are without the shift of the longitudinal modes.", "The sums over the modes are given whether or not the crystal survives to each temperature, and leave out anharmonicity, thermal expansion and the spins' part.", "An instability between the calculated wavevectors could be missed, as could a weak one to a uniform strain.", "The Debye temperature is that of a Debye spectrum with the same mean frequency, and can lie far from the usual one, which rests on the sound waves.", "The dispersion's lines are in the reciprocal axes of the conventional cell, and run from Γ up to the wave that doubles the primitive cell. A point with * is interpolated, which is least sure for the lowest branches, and can make a real mode imaginary. At ζ = 0 the longitudinal modes have their shift for that direction. The moments make some equivalent directions unlike. Each line is only one of those, and its indices don't say which.", "The remaining notes are on the crystal's structure and ground state.", "r²SCAN's large moments can open a gap in a chalcogenide or pnictide of Fe, Co or Ni that is really a metal, as FeSe is, though a real gap may also be over twice as wide.", "r²SCAN can choose the wrong magnetic order, or give one to a crystal that really has none."], "caution": "The crystal's structure or ground state is in some doubt; see the notes after the results.", "values": {"has_imaginary_modes": false, "highest_frequency_cm-1": 445, "optical_frequencies_at_gamma_cm-1": [132, 132, 140, 140, 142, 158, 173, 173, 174, 203, 203, 236, 236, 236, 248, 248, 254, 254, 266, 293, 301, 301, 307, 307, 307, 309, 316, 316, 330, 330, 332, 370, 370, 376, 377, 392, 414, 428, 428], "highest_longitudinal_frequency_at_gamma_cm-1": 444, "frequencies_at_zone_boundary_cm-1": {"L": [68, 68, 115, 115, 135, 142, 142, 163, 166, 174, 174, 187, 202, 202, 206, 248, 250, 250, 255, 255, 264, 264, 284, 288, 288, 293, 293, 300, 316, 321, 321, 332, 332, 334, 358, 358, 368, 377, 397, 426, 426, 433], "X": [91, 99, 116, 116, 139, 142, 149, 161, 169, 178, 181, 184, 192, 213, 229, 229, 233, 235, 244, 253, 269, 276, 285, 288, 290, 295, 297, 308, 309, 312, 319, 326, 336, 347, 361, 363, 368, 374, 376, 414, 425, 445]}, "dispersion_cm-1": {"(ζ, 0, 0)": {"ζ = 0": [0, 0, 0, 132, 132, 140, 140, 142, 158, 173, 173, 174, 203, 203, 236, 236, 236, 248, 248, 254, 256, 268, 293, 301, 301, 307, 307, 308, 309, 316, 316, 330, 331, 340, 370, 370, 376, 377, 392, 417, 428, 441], "ζ = 1/2*": [57, 60, 98, 126, 131, 141, 142, 152, 153, 168, 177, 180, 195, 213, 239, 243, 244, 249, 250, 252, 254, 258, 283, 292, 295, 299, 304, 311, 312, 315, 315, 331, 333, 341, 363, 367, 370, 376, 390, 416, 427, 443], "ζ = 1": [91, 99, 116, 116, 139, 142, 149, 161, 169, 178, 181, 184, 192, 213, 229, 229, 233, 235, 244, 253, 269, 276, 285, 288, 290, 295, 297, 308, 309, 312, 319, 326, 336, 347, 361, 363, 368, 374, 376, 414, 425, 445]}, "(ζ, ζ, 0)": {"ζ = 0": [0, 0, 0, 132, 132, 140, 140, 142, 158, 173, 173, 174, 203, 203, 236, 236, 236, 248, 248, 254, 257, 266, 293, 301, 301, 307, 307, 309, 309, 316, 316, 330, 332, 339, 370, 370, 376, 377, 392, 414, 428, 444], "ζ = 1/2*": [71, 85, 115, 128, 130, 135, 142, 153, 162, 164, 168, 191, 204, 213, 226, 238, 243, 249, 252, 255, 256, 269, 275, 286, 293, 296, 304, 308, 314, 318, 319, 324, 334, 341, 360, 363, 368, 376, 393, 414, 427, 443], "ζ = 1": [91, 99, 116, 116, 139, 142, 149, 161, 169, 178, 181, 184, 192, 213, 229, 229, 233, 235, 244, 253, 269, 276, 285, 288, 290, 295, 297, 308, 309, 312, 319, 326, 336, 347, 361, 363, 368, 374, 376, 414, 425, 445]}, "(ζ, ζ, ζ)": {"ζ = 0": [0, 0, 0, 132, 132, 140, 140, 142, 158, 173, 173, 174, 203, 203, 236, 236, 236, 248, 248, 254, 256, 267, 293, 301, 301, 307, 307, 308, 309, 316, 316, 330, 332, 340, 370, 370, 376, 377, 392, 415, 428, 443], "ζ = 1/4*": [45, 50, 93, 124, 129, 136, 143, 146, 153, 169, 171, 183, 204, 211, 239, 242, 244, 244, 247, 249, 259, 268, 282, 293, 295, 297, 307, 309, 313, 316, 318, 329, 331, 342, 364, 365, 371, 377, 395, 415, 428, 443], "ζ = 1/2": [76, 85, 104, 111, 131, 139, 145, 149, 166, 179, 180, 187, 199, 203, 216, 245, 248, 250, 254, 259, 262, 269, 275, 285, 287, 292, 304, 304, 312, 320, 320, 325, 332, 342, 357, 360, 368, 378, 398, 415, 427, 443]}}, "density_of_states": {"bin_width_cm-1": 25, "percent_of_modes": [0, 0, 1, 3, 4, 8, 7, 5, 5, 9, 9, 10, 12, 6, 8, 4, 2, 5]}, "mean_frequency_cm-1": 260, "mean_frequency_by_element_cm-1": {"Co": 165, "Al": 319, "Cr": 234, "S": 277}, "debye_temperature_of_the_mean_frequency_K": 498, "widest_gap_cm-1": 16, "branch_groups": [{"branches": 34, "range_cm-1": [0, 347], "kinetic_energy_percent": {"S": 55, "Cr": 32}}, {"branches": 5, "range_cm-1": [356, 398], "kinetic_energy_percent": {"S": 75, "Cr": 21}}, {"branches": 3, "range_cm-1": [414, 445], "kinetic_energy_percent": {"S": 50, "Al": 49}}], "zero_point_energy_meV_per_atom": 48.3, "vibrational_free_energy_meV_per_atom": {"50 K": 48, "100 K": 47, "200 K": 36, "298 K": 16, "600 K": -84, "1000 K": -275}, "vibrational_entropy_J_per_K_mol_atoms": {"50 K": 1.1, "100 K": 5.2, "200 K": 15.1, "298 K": 23.2, "600 K": 39.4, "1000 K": 51.8}, "isochoric_heat_capacity_J_per_K_mol_atoms": {"50 K": 2.8, "100 K": 9.8, "200 K": 18.5, "298 K": 21.7, "600 K": 24.1, "1000 K": 24.6}, "isochoric_specific_heat_at_298_K_J_per_g_K": 0.551, "mean_on_site_force_constant_N_per_m": {"Co": 109, "Al": 183, "Cr": 192, "S": 159}, "rms_displacement_along_one_axis_at_298_K_Å": {"Co": 0.087, "Al": 0.079, "Cr": 0.075, "S": 0.078}, "rms_displacement_along_one_axis_at_0_K_Å": {"Co": 0.045, "Al": 0.049, "Cr": 0.041, "S": 0.047}}, "structure": {"cell": {"a": 9.939}, "sites": [["Co", "4a", 0, 0, 0], ["Al", "4c", 0.25, 0.25, 0.25], ["Cr", "16e", 0.6282, 0.6282, 0.6282], ["S", "16e", 0.382, 0.382, 0.382], ["S", "16e", 0.8673, 0.8673, 0.8673]], "relaxed_in": "r²SCAN", "starting_structure": "a guess, made by putting other elements into another crystal's structure, and relaxing or resizing it with learned potentials"}, "ground_state": {"method": "r²SCAN", "program": "dft", "energy_above_hull_meV_per_atom": 0, "magnetic_order": "antiferromagnetic"}, "notes_on_the_results": {"notes": ["The zone's boundary is listed only where a wave doubles the cell. The softest mode there has 43% of its kinetic energy on S, 39% on Cr and 17% on Co, and moves the atoms mostly across the wavevector.", "The forces are those of its calculated antiferromagnetic order at 0 K.", "The remaining notes are on the crystal's structure and ground state.", "In its magnetic order, a distortion strains the crystal by up to 0.5% and shifts atoms by up to 0.06 Å, which is averaged out in the structure that is given."]}, "run_times": {"this_property": ["r²SCAN single point, 84 runs (spin-polarised): from 26 s (28 atoms, 108 k-points) to 3.5 min (56 atoms, 54 k-points) on 16 vCPUs (AMD EPYC), summing to 2.6 h.", "PBEsol+U single point, 2 runs (28 atoms, 25 k-points, spin-polarised): 22 to 23 s each on 4 vCPUs (AMD EPYC).", "PBEsol+U single point, 2 runs (28 atoms, spin-polarised): 19 s (108 k-points) and 23 s (128 k-points) on 16 vCPUs (AMD EPYC).", "PBEsol+U search for the lowest filling of the orbitals (28 atoms, 4 k-points, spin-polarised, light settings): 38 s on 4 vCPUs (AMD EPYC).", "PBEsol+U relaxation (28 atoms, 32 k-points, spin-polarised, 6 steps): 22 s on 16 vCPUs (AMD EPYC).", "PBEsol+U single point with band energies, 2 runs (28 atoms, 108 k-points, spin-polarised): 22 s (bands at 8 k-points) and 40 s (bands at 36 k-points) on 16 vCPUs (AMD EPYC).", "PBEsol+U DFPT permittivity and Born charges with their ground state (28 atoms, 49 k-points, 128-point k-mesh for the field's response in a reduced basis, spin-polarised): 9.2 min on 32 vCPUs (AMD EPYC).", "phonopy, phonon spectrum and thermal properties from given force constants (14 atoms): 6 s on 4 vCPUs (AMD EPYC).", "phonopy, phonon density of states from given force constants (14 atoms): 3 s on 4 vCPUs (AMD EPYC).", "phonopy, phonon dispersion from given force constants (14 atoms): 2 s on 4 vCPUs (AMD EPYC).", "Together these used 47 vCPU-hours."]}}